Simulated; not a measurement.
{"formula": "Rb5UO5", "space_group": "C2/m", "property": "magnetic ground state among collinear orders", "method": {"name": "r²SCAN+U (U = 1 eV on uranium)", "program": "dft", "known_error": "On oxides and halides of Ce and uranium we have tested it on only two measured magnets, which are too few to give its error."}, "notes": ["The values leave out spin–orbit coupling."], "caution": "Some of these results are doubtful; see the notes after them.", "structure": {"cell": {"a": 14.608, "b": 4.456, "c": 9.734, "beta": 102.95}, "sites": [["Rb", "2a", 0, 0, 0], ["Rb", "4i", 0.3447, 0, 0.6354], ["Rb", "4i", 0.365, 0, 0.2465], ["U", "2c", 0, 0, 0.5], ["O", "2d", 0, 0.5, 0.5], ["O", "4i", 0.007, 0, 0.291], ["O", "4i", 0.1425, 0, 0.5598]], "relaxed_in": "r²SCAN+U (U = 1 eV on uranium)", "starting_structure": "a calculated one from the Alexandria database"}, "values": {"magnetic_order": "none", "kind_of_order_is_decided_in_this_method": true, "net_moment_μB_per_formula_unit": 0.0}, "ground_state": {"method": "r²SCAN+U", "program": "dft", "energy_above_hull_meV_per_atom": 21}, "notes_on_the_results": {"notes": ["No moments survive from a start with parallel spins.", "The ground state's Fermi level lies about 0.9 eV above a gap of about 1.0 eV, with 1 electron between them for every 11 atoms.", "The crystal comes out as a metal with its U, which suits insulators: a U favours moments, and an order of charges or orbitals that would open a gap can be missed."]}}